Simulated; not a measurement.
{"formula": "TlCu2IBr2", "space_group": "P2_1/m", "property": "spin–orbit splittings at the band edges", "method": {"name": "r²SCAN with spin–orbit coupling", "program": "dft", "known_error": "In our tests on 11 semiconductors with no atom heavier than tellurium, r²SCAN's split-off energies were typically 5% under the measured ones (in Carrier and Wei, arXiv:cond-mat/0403409), while its gaps are usually too narrow, and its spin splittings have had only one test against measurement (Sakano et al., arXiv:1205.3005)."}, "notes": ["The bands, and so the gap, were made self-consistent with spin–orbit coupling, with no atom moved.", "The crystal has an inversion, which with time reversal keeps every level twofold, so no band's spins are split.", "Coordinates of k are in the reciprocal axes of the conventional cell.", "The remaining notes are on the crystal's structure and ground state.", "r²SCAN binds monovalent Cu in halides too weakly against divalent Cu and the metal, by 0.3 to 0.5 eV for each Cu atom in our tests against measurement. So it makes the real CuCl, CuBr and CuI unstable, and halides with less Cu too stable.", "r²SCAN+rVV10 puts Cu's and Ag's filled d levels too high, so such a compound's gap is typically 1 to 2 eV too narrow, and can close.", "With spin–orbit coupling a gap in r²SCAN+rVV10 is usually too narrow, so it needn't be nearer the real one than the gap without."], "structure": {"cell": {"a": 7.751, "b": 5.333, "c": 8.281, "beta": 110.07}, "sites": [["Tl", "2e", 0.1695, 0.25, 0.3481], ["Cu", "4f", 0.3929, 0.5003, 0.8438], ["I", "2e", 0.7051, 0.25, 0.9226], ["Br", "2e", 0.1061, 0.25, 0.7132], ["Br", "2e", 0.6142, 0.25, 0.4103]], "relaxed_in": "r²SCAN+rVV10", "starting_structure": "a calculated one, made by putting other elements into a structure from the Materials Project or the Crystallography Open Database and relaxing it with the learned potential PET-OMat"}, "values": {"r²SCAN_gap_without_the_coupling_eV": 2.28, "r²SCAN_gap_with_the_coupling_eV": 2.11, "valence_top_at": "Γ", "conduction_bottom_at": "zone-boundary point k = (0, 0, 0.5)", "valence_spin_splitting_meV": 0, "valence_spin_splitting_coefficient_α_eV_Å": 0, "conduction_spin_splitting_meV": 0, "conduction_spin_splitting_coefficient_α_eV_Å": 0}, "ground_state": {"method": "r²SCAN+rVV10", "program": "dft", "energy_above_hull_meV_per_atom": 5, "magnetic_order": "none"}, "notes_on_the_results": {"notes": ["Without the coupling, neither edge is a threefold level that lies clear of the other bands, so no split-off energy is given."]}, "run_times": {"this_property": ["r²SCAN single point, 2 runs (12 atoms): 12 s (36 k-points) and 29 s (120 k-points) on 4 vCPUs (Intel Xeon).", "r²SCAN single point with band energies (12 atoms, 36 k-points, bands at 75 k-points): 16 s on 16 vCPUs (Intel Xeon).", "r²SCAN single point with band energies (12 atoms, 36 k-points, bands at 22 k-points): 13 s on 4 vCPUs (AMD EPYC).", "r²SCAN+SOC single point with band energies (12 atoms, 36 k-points, with a search for the band edges over many further k-points): 17 s on 16 vCPUs (Intel Xeon).", "Together these used 12 vCPU-minutes."]}}